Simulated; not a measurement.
{"formula": "La2Ni6AlSi", "space_group": "C2/m", "property": "orbital make-up of the electronic states", "method": {"name": "r²SCAN, with Löwdin's projections of the states", "program": "our DFT code", "known_error": "In our tests on 61 crystals, our DFT code and VASP agreed within 0.05 eV on a centre and 1 point on a share nine times in ten, but another choice of orbitals often changes a share by 10 to 60% of itself, and typically moves a centre by 0.1 eV, or by 0.3 for an early metal's d and 0.7 for a metal's p."}, "notes": ["Our DFT code projects the states on free atoms' orbitals, made orthogonal by Löwdin's method, and our own script averages over energy, so counts and shares are approximate.", "A shell's centre is the mean energy of the middle 80% of its filled states, over all its element's atoms, and its marks are the means around their 10% and 90% points. Its count includes its share of the bonds, so a formally empty shell has one too.", "Energies are from the Fermi level, and states are counted down to −12 eV, or −17 for La 5d, Al 3p and Si 3p. A shell may have gaps between its marks, so its centre is a mean and needn't be a level. Weight in a distant band can pull a mark far out, and the centre too.", "Densities of states are of both spins, and are converged to about 5%, except beside narrow peaks and in dips. Those at the Fermi level are averaged over about 0.1 eV, so beside a steep edge they take in its tail.", "The rest of the states lies in shells that aren't named, such as most elements' outer s, or in no orbital, as between the atoms. Most metals' empty p shells aren't projected on, so their neighbours' counts and shares take in part of that weight.", "The d shell of La is wide enough to take in part of the neighbours' states, so its weight in the filled states and at the Fermi level can be too high.", "The f shell of La is empty in the free atom, so its count is mixed in from other states, and its weight in the filled states and at the Fermi level depends much on the projection."], "structure": {"cell": {"a": 11.235, "b": 5.008, "c": 7.85, "beta": 131.15}, "sites": [["La", "4i", 0.245, 0, 0.7966], ["Ni", "4i", 0.2502, 0, 0.4031], ["Ni", "8j", 0.0274, 0.251, 0.2837], ["Al", "2a", 0, 0, 0], ["Si", "2d", 0, 0.5, 0.5]], "relaxed_in": "r²SCAN", "starting_structure": "a calculated one from the Alexandria database"}, "values": {"filled_shells": {"La 5d": {"electrons_per_atom": 2.2, "centre_eV": -2.64, "lower_mark_eV": -5.7, "upper_mark_eV": -0.7}, "La 4f": {"electrons_per_atom": 0.2, "centre_eV": -1.81, "lower_mark_eV": -3.8, "upper_mark_eV": -0.5}, "Ni 3d": {"electrons_per_atom": 8.9, "centre_eV": -2.03, "lower_mark_eV": -3.5, "upper_mark_eV": -0.9}, "Al 3p": {"electrons_per_atom": 2.4, "centre_eV": -2.87, "lower_mark_eV": -5.3, "upper_mark_eV": -0.7}, "Si 3p": {"electrons_per_atom": 3.1, "centre_eV": -3.68, "lower_mark_eV": -6.0, "upper_mark_eV": -0.9}}, "states_at_the_fermi_level_per_eV_per_atom": 0.65, "mean_states_per_eV_per_atom_in_ranges_from_the_fermi_level": {"−1.5 to 0 eV": 1.46, "−0.3 to 0 eV": 0.55, "0 to 0.3 eV": 0.82, "0 to 1.5 eV": 0.66}, "shares_at_the_fermi_level_percent": {"Ni 3d": 48, "La 5d": 21, "Si 3p": 8, "Al 3p": 7, "La 4f": 2, "the rest": 15}, "states_at_the_fermi_level_per_eV_per_atom_of_its_element": {"La 5d": 0.66, "La 4f": 0.059, "Ni 3d": 0.51, "Al 3p": 0.45, "Si 3p": 0.54}}, "ground_state": {"method": "r²SCAN", "program": "our DFT code", "energy_above_hull_meV_per_atom": 85, "magnetic_order": "none"}, "notes_on_the_results": {"notes": ["Within 1.5 eV of the Fermi level the density of states, per eV and atom and averaged over about 0.1 eV, is highest (3.17) at −1.40 eV. It stays above half of that from −2.33 to −0.93 eV, which reaches beyond those 1.5 eV. Within 1.5 eV of the Fermi level it is lowest (0.47) at −0.45 eV."]}, "run_times": {"this_property": ["Our DFT code, r²SCAN single point with density of states (10 atoms, 8×8×8 k-mesh, 15×15×15 k-mesh for the density of states): 1.8 min on 16 vCPUs (Intel Xeon)."]}}